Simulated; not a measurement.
{"material": "amorphous Al₅₇Zn₃₇Si₆ oxide", "nominal_atomic_percent": {"Al": 24.31, "O": 57.36, "Si": 2.56, "Zn": 15.78}, "how_its_cells_were_made": "The learned potential PET-MAD-S 1.6 cooled 6 melts of about 99 atoms (starting temperature 3100 to 3500 K) at 68 to 76 K/ps, with its pressure corrected to DFT's, to 45% of their starting temperature, and then to 300 K in a few ps. VASP, in r²SCAN+rVV10 without spin, then relaxed each glass's atoms and volume at 0 K. Springs kept the hot anions from pairing. So fast a quench leaves more disorder than a real glass has, and the composition may really crystallise or unmix.", "cells": 6, "density": {"method": "The volume that VASP's r²SCAN+rVV10 gave after the learned potential's quench.", "known_error": "It was 4% from the measured density (root mean square) in 45 oxide glasses and dense films.", "g_per_cm3": 3.85}, "thermal_conductivity": {"method": "Calculated by the harmonic theory of Allen and Feldman, in r²SCAN+rVV10 without spin, by our plane-wave PAW DFT code. That relaxed each cell's atoms again at its volume, to 0.003 eV/Å, and found its force constants by perturbation theory, at 500 eV and Γ. They were interpolated to 4×4×4 wavevectors, with the long-ranged forces of the Born charges. A mode's diffusivity sums its couplings to the others by the heat flux, and we gave that sum's delta function a Gaussian's standard deviation of 1.3 to 1.4 meV, which is four spacings of the lower half of the modes. The modes have Bose–Einstein statistics, and the structure is frozen at every temperature. Anharmonicity, the long free paths of sound waves, any electrons' heat and a film's interfaces are left out.", "known_error": "It usually reads low, and it failed its check on films. For about 55 bulk oxide glasses at room temperature, it gave a median 0.8 of the measured value, and 0.65 to 1.1 for eight in ten. About a quarter of those were measured as diffusivities, which we multiplied by our own heat capacities. For 19 oxide and nitride films the median was 0.8 too, but that range was 0.5 to 1.6, and it predicted the changes between one laboratory's films no better than assuming none. In–Zn and In–Ga–Zn oxides read 0.45 to 0.75, and no oxide of Hf or Zr could be checked. Other temperatures are nearly unchecked, and the cold values can be much lower still, as Si₃N₄'s was at 100 K.", "numerical_tests": "In tests on three to fourteen oxide cells each, other k-points, a higher cutoff or HSE06 moved the value at 300 K by under 2%. Twice the atoms moved Al₂O₃'s by 2%, and SiO₂'s by −1 ± 8%. VASP's force constants, with our own sum, agreed within 3% in two cells.", "at_300_k_w_per_m_k": 0.976, "its_standard_error_over_the_cells": 0.03, "by_cell_at_300_k_w_per_m_k": {"1": 0.881, "2": 0.938, "3": 1.07, "4": 1.02, "5": 1.01, "6": 0.945}, "thermal_diffusivity_at_300_k_mm2_per_s": 0.395, "by_temperature_w_per_m_k": {"100 K": 0.444, "150 K": 0.643, "200 K": 0.791, "250 K": 0.898, "300 K": 0.976, "400 K": 1.08, "500 K": 1.13, "600 K": 1.17}}, "minimum_thermal_conductivity": {"method": "Cahill and Pohl's formula, for comparison, with the speeds of sound from Voigt's averages of VASP's r²SCAN+rVV10 elastic constants. For those a learned potential proposed how the ions follow a strain.", "known_error": "For about 75 oxides and nitrides, the value at 300 K was a median 1.0 times the measured one, and 0.7 to 1.6 for eight in ten. Such cells' Young's moduli average about a fifth under the measured ones, so the speeds are probably a tenth low.", "longitudinal_and_transverse_speeds_km_per_s": [6.57, 3.49], "at_300_k_w_per_m_k": 1.2, "at_high_temperature_w_per_m_k": 1.5}, "thermodynamics": {"method": "Our harmonic sums over the same r²SCAN+rVV10 modes of our DFT code, at constant volume.", "known_error": "They weren't checked against measurements. They leave out anharmonicity, expansion, the glass transition and the configurational entropy.", "heat_capacity_j_per_g_k": {"100 K": 0.238, "150 K": 0.371, "200 K": 0.483, "250 K": 0.572, "300 K": 0.642, "400 K": 0.737, "500 K": 0.794, "600 K": 0.831}, "vibrational_entropy_at_300_k_j_per_k_and_mole_of_atoms": 16.7, "zero_point_energy_mev_per_atom": 81.5}, "vibrations": {"method": "Our sums over the same harmonic r²SCAN+rVV10 modes and Allen–Feldman diffusivities of our DFT code, with the cells pooled. A participation ratio is 1 where all atoms share a mode's energy equally.", "known_error": "They weren't checked against measurements. In four cells of various glasses, VASP's wavenumbers agreed within about 5 cm⁻¹ (root mean square). So small a cell describes the lowest band poorly, and overstates a localised mode's participation ratio.", "columns": ["per cent of the modes", "their mean diffusivity in mm²/s", "per cent of the conductivity at 300 K", "their mean participation ratio at Γ", "per cent of the infrared intensity at Γ, by the Born charges of every cell"], "by_wavenumber_per_cm": {"0 to 100": [6.5, 0.605, 14.2, 0.17, 1.0], "100 to 200": [15.8, 0.469, 26.0, 0.33, 3.2], "200 to 300": [14.3, 0.445, 20.8, 0.46, 5.1], "300 to 400": [13.0, 0.392, 14.9, 0.44, 8.5], "400 to 500": [12.1, 0.335, 10.3, 0.39, 12.2], "500 to 600": [10.3, 0.273, 6.0, 0.32, 15.5], "600 to 700": [8.8, 0.243, 3.7, 0.27, 16.2], "700 to 800": [8.0, 0.208, 2.3, 0.19, 17.0], "800 to 900": [6.6, 0.189, 1.3, 0.15, 11.9], "900 to 1000": [3.5, 0.131, 0.4, 0.07, 6.1], "1000 to 1100": [0.8, 0.092, 0.0, 0.04, 1.9], "1100 to 1200": [0.3, 0.044, 0.0, 0.02, 1.2]}}, "dielectric_response": {"method": "Perturbation theory in r²SCAN+rVV10 by our DFT code, on a shifted 2×2×2 mesh, with the ions' part from the harmonic modes at Γ. One soft mode can dominate that part in a cell, so these are medians over every cell.", "known_error": "These weren't themselves checked against measurements. In 356 oxide cells both constants were a median 2% above those of a method in VASP, whose static constant erred by about 25% against measured oxides. That one was 1.6 to 1.8 times too high for five of nine films with much La or Zr, and only 0.4 to 0.6 of the four highest measured constants, those of Nb₂O₅, SrTa₂O₆, LaLuO₃ and a bismuth borate.", "electronic_dielectric_constant": 3.04, "static_dielectric_constant": 9.36, "mean_born_charges_e": {"Al": 2.72, "O": -1.86, "Si": 3.18, "Zn": 2.06}}, "run_times": ["r²SCAN+rVV10 relaxation, perturbation theory with a field and Allen–Feldman sums in our DFT code, 6 runs (98 to 101 atoms): 383 to 519 s each on 16 vCPUs (AMD EPYC)."]}